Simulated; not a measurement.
{"formula": "Hg2P2O7·2H2O", "space_group": "P-1", "property": "point defect", "of": {"defect": "S on O's site", "site": ["O", "2i", 0.1622, 0.7646, 0.018]}, "method": {"name": "HSE06 supercell at one k-point, with the atoms held where r²SCAN left them after a search in PBEsol, and corrected for its size", "program": "VASP 6.6.1, with our DFT code for the band gap and the permittivities, and pydefect 0.10.1 for the correction", "known_error": "This sort of defect wasn't checked systematically, but donors' levels deeper than 0.1 eV were 0.3 eV from measured ones on average, and anion vacancies' 0.5 eV; it binds localised holes less deeply than our study in r²SCAN, by up to 2 eV in the widest gaps."}, "notes": ["An electron that might trap itself beside it wasn't sought.", "The remaining notes are on the crystal's structure and ground state.", "The gap in r²SCAN is typically 20 to 30% too narrow, by our tests."], "caution": "Some of these results are doubtful; see the notes after them.", "structure": {"cell": {"a": 6.949, "b": 7.444, "c": 7.968, "alpha": 84.65, "beta": 75.13, "gamma": 72.69}, "sites": [["Hg", "2i", 0.1938, 0.2275, 0.0246], ["Hg", "2i", 0.2571, 0.6398, 0.255], ["H", "2i", 0.1737, 0.279, 0.5143], ["H", "2i", 0.189, 0.1088, 0.6444], ["H", "2i", 0.2051, 0.0384, 0.3721], ["H", "2i", 0.4246, 0.9646, 0.2493], ["P", "2i", 0.2244, 0.5351, 0.6875], ["P", "2i", 0.3306, 0.7965, 0.86], ["O", "2i", 0.0072, 0.4321, 0.2269], ["O", "2i", 0.1171, 0.1725, 0.555], ["O", "2i", 0.1622, 0.7646, 0.018], ["O", "2i", 0.2718, 0.4866, 0.4975], ["O", "2i", 0.2746, 0.7331, 0.694], ["O", "2i", 0.2783, 0.9738, 0.2605], ["O", "2i", 0.3109, 0.0068, 0.8211], ["O", "2i", 0.3613, 0.3874, 0.7841], ["O", "2i", 0.4526, 0.315, 0.1316]], "relaxed_in": "r²SCAN", "starting_structure": "a measured one from the Crystallography Open Database"}, "values": {"stable_charges": null, "transition_levels": null}, "ground_state": {"method": "r²SCAN", "program": "our DFT code", "energy_above_hull_meV_per_atom": 5, "magnetic_order": "none"}, "notes_on_the_results": {"notes": ["Charges from +2 to −2 were calculated, in a supercell of 102 atoms whose images lie 10.4 Å apart. There, at one mean-value k-point, away from Γ, VASP relaxed 17 defect structures with PBEsol, and then, with r²SCAN, the best at each charge that the defect held. A relaxation stops, often at its first step in the second functional, once it is predicted to gain under 4 meV more in the first or 8 meV in the second, and that gain is counted. One that runs out of steps may have up to 50 meV left. The size correction (after Kumagai and Oba) uses a static permittivity of 7.5 to 12.1 by axis. Of three sites it is on the one that is lowest at a charge of 0, by 0.42 and 0.70 eV in PBEsol. Its other charges were started only there, and on another site its levels may differ. Of the nine sites that O has, only three were calculated.", "VASP then ran HSE06 on five of the defect's structures and on the perfect cell, with the atoms held. Those are the states that were stable in r²SCAN or might become so, and the hybrid hasn't tested any other charge. The valence-band top is the perfect cell's highest level, moved by r²SCAN's step from its k-point to the true top, and the gap of 3.8 eV is HSE06's by our DFT code. These values leave out spin–orbit coupling, which narrows the ground state's gap by 0.03 eV.", "Its levels in HSE06 aren't settled, since the study in r²SCAN, with self-interaction taken out, traps a hole on it, and the hybrid binds it less than that study does, and by under 0.6 eV if at all, on a structure from that study.", "Counting from the valence-band top, the study from r²SCAN's energies, in the same gap, has (+1/0) at 0.88 eV; (0/−2) at 3.38 eV. That study's energy at a charge of +1 isn't plain r²SCAN's, whose self-interaction tends to spread a carrier. The trapped hole's energy is taken from its orbital, as calculated in the same structure without that carrier. Not all of that study's levels are settled.", "These further numbers aren't settled. By HSE06's own states, at +1, 0, −1 and −2, (+1/0) lies 0.50 eV above the valence-band top, and (0/−2) lies 0.25 eV below the conduction-band bottom."]}, "run_times": {"this_property": ["Our DFT code, r²SCAN single point, 2 runs (34 atoms): 8 s (36 k-points) and 19 s (120 k-points) on 16 vCPUs.", "Our DFT code, HSE06 single point with band energies (34 atoms, 36 k-points, bands at 1 k-point): 2.5 min on 32 vCPUs (AMD EPYC).", "Our DFT code, r²SCAN single point with band energies (34 atoms, 60 k-points, bands at 4 k-points): 10 s on 16 vCPUs (AMD EPYC).", "Our DFT code, r²SCAN DFPT Γ-point phonons, permittivity and Born charges with their ground state (34 atoms, 48 k-points, further k-points of its own for the field's response): 2.9 min on 16 vCPUs (AMD EPYC).", "pydefect, finite-size charge corrections, 27 runs: 2 to 12 s each on 4 vCPUs, summing to 97 s.", "Its runs, timed or not, include those on the perfect crystal, and the semilocal search for the defect's structures."]}}